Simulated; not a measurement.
{"formula": "AgSn2Se4", "space_group": "Fd-3m", "property": "Mössbauer parameters", "of": {"nucleus": "119Sn"}, "method": {"name": "r²SCAN+rVV10", "program": "dft", "known_error": "In our tests its isomer shifts missed 27 measured ones by 0.12 mm/s on average, and its splittings were typically a quarter off, and too large for tin(II)."}, "notes": ["The parameters are for atoms at rest. Velocities are for the γ ray of 23.87 keV. The splitting has the sign of eQVzz, for the excited level's tabulated quadrupole moment Q of −132 mb (Stone, IAEA, INDC(NDS)-0833, 2021).", "The isomer shift is against CaSnO₃ or SnO₂, from the density at the nucleus by a straight line that is fitted to the measured shifts of 27 sites. How well it ranks similar crystals hasn't been tested.", "Spin–orbit coupling is left out, which can move the gradients at and beside Sn. In our tests it moved some heavy elements' by next to nothing, and Bi's in Bi₂Se₃ by over half."], "structure": {"origin_choice": 2, "cell": {"a": 11.374}, "sites": [["Ag", "8a", 0.125, 0.125, 0.125], ["Sn", "16d", 0.5, 0.5, 0.5], ["Se", "32e", 0.256, 0.256, 0.256]], "relaxed_in": "r²SCAN+rVV10", "starting_structure": "a calculated one from the Alexandria database"}, "values": {"sites": {"Sn": {"isomer_shift_mm_per_s": 2.15, "quadrupole_splitting_mm_per_s": 0.11, "Vzz_1e21_V_per_m2": -1.39, "asymmetry": 0, "Vzz_axis": "along ⟨111⟩"}}}, "ground_state": {"method": "r²SCAN+rVV10", "program": "dft", "energy_above_hull_meV_per_atom": 52, "magnetic_order": "none"}, "notes_on_the_results": {"notes": ["By Löwdin's projections, Sn's valence shell holds 1.46 s and 1.97 p electrons, of which the p orbital along the axis of Vzz holds 0.66 electrons, and the two across it 0.65 each on average. These counts move charge from anions to cations, so they compare only between sites with like neighbours, and to about 0.03 electron. In our tests an imbalance of under 0.2 electron followed the gradient poorly. In a few test crystals an s electron was worth about +3.6 mm/s of shift, and a p electron −0.4."]}, "run_times": {"this_property": ["r²SCAN+rVV10 single point with electric field gradients (14 atoms, 8×8×8 k-mesh): 10 s on 16 vCPUs (AMD EPYC).", "r²SCAN+rVV10 single point with electric field gradients (14 atoms, 6×6×6 k-mesh): 20 s on 4 vCPUs (AMD EPYC).", "r²SCAN+rVV10 single point (14 atoms, 6×6×6 k-mesh): 24 s on 4 vCPUs (AMD EPYC).", "Together these used 5.6 vCPU-minutes."]}}